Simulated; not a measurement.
{"material": "amorphous Hf₀.₉Al₀.₁O₁.₁₉N₀.₅₁ on monolayer MoS₂", "family": "amorphous insulators on monolayer channels", "design": {"channel": "MoS2", "host": "Hf", "guest": "Al", "share": 0.1, "nitrogen": 0.3}, "what": "band alignment of amorphous Hf₀.₉Al₀.₁O₁.₁₉N₀.₅₁ and monolayer MoS₂, as the mean of 16 stacks", "method": "A stack is periodic, with one perfect trigonal prismatic sheet of 12 formula units between the two faces of a film of the insulator. The film was melted and quenched alone by the learned potential PET-MAD, with every mass set to 25 u, and four hydrogens on each face, which extra anions balance (two H₂O in an oxide). Restraints kept it within 21 Å, the anions apart, and each hydrogen on an anion near its face. That potential, with D3's dispersion, laid the sheet on the film and set the stack's height. Then r²SCAN+rVV10 relaxed its atoms for up to about eight steps at Γ, and r²SCAN at one other k-point lined up the sheet and the film's middle by the potentials at their atoms. The insulator's edges are medians over 6 cells of the glass alone, which PET-MAD quenched and r²SCAN relaxed. They are from PBE0 with 1/ε∞ of exact exchange, in one snapshot of PET-MAD's zero-point and 300 K vibrations. The sheet is cut from the 2H crystal, as r²SCAN+rVV10 relaxes that. Its edges are the free sheet's in HSE06, each moved as spin–orbit coupling moves r²SCAN's. The code is our DFT code, but for the crystal, the spin–orbit shifts and the glass's ε∞, which are VASP's. The optical permittivity is from r²SCAN in VASP.", "check_against_measurements": {"summary": "This method failed its check, against 20 barriers for holes by photoemission on MoS₂ and WS₂ of one or more layers. A change of insulator was 1.31 eV off (root mean square), where 0.5 was allowed and predicting no change gives 1.28. The values were 1.0 eV off, and the worst, one each of TiO₂ and ZnO, 2.5 eV. Three changes of channel on silica were 0.95 eV off, against 0.57. Six conduction edges by internal photoemission were from 0.4 eV too low to 1.4 eV too high. These figures are from before hydrogen was tethered to the anions in the melt. The channel's gap, which the barrier for electrons subtracts, is unchecked, as are the density, the permittivity and the bonds.", "properties": {}}, "caveats": ["The barriers rest on the dipoles of the film's faces, which the potential and the assumed amount of hydrogen set, and the standard errors leave that out. The potential feels no long-range field, and nothing keeps a film unpolarised. So a stack's barriers are for the film's middle, between faces whose own can differ by 2 eV. An insulator that is grown on a sheet may meet it quite differently, and its screening of the sheet's gap isn't included.", "A stack has a gap if r²SCAN gives it over 0.3 eV at its one k-point. The others are averaged in, and the mean is unsound if they are the majority.", "By our own rule, a cell is partly crystallised if its cations' strongest Bragg peak is over half a perfect crystal's. Glassy ones have 0.15 to 0.4 of it, and some lie between.", "The hybrid's gaps of these glasses can miss those of real films by about 2 eV either way. Silica's is 9.9 eV against a measured 8.9 (Afanas'ev and Stesmans, 2000).", "The quick quench leaves defects in some films, such as molecules of water, or silicon with under four anions."], "against_photoemission": "This very pair wasn't compared. In the check's HfO₂ on multilayer MoS₂, the barrier for holes is 0.19 eV above the median of 2 series of measurements (whose values span 0.2 eV). Nitrogen moves the valence edge, and this design may miss by another amount.", "percent_of_stacks_with_a_gap": 100.0, "channel_gap_ev": 2.088, "values": {"electron_barrier_ev": 1.854, "hole_barrier_ev": 0.437, "insulator_gap_ev": 4.38, "density_g_cm3": 9.011, "optical_permittivity": 4.977}, "standard_errors_of_sampling": {"electron_barrier_ev": 0.058, "hole_barrier_ev": 0.079, "insulator_gap_ev": 0.049, "density_g_cm3": 0.06, "optical_permittivity": 0.044}, "standard_deviation_between_stacks_ev": 0.215, "with_the_glass_edges_from": {"r2scan": {"electron_barrier_ev": 1.439, "hole_barrier_ev": -0.144}, "hse06": {"electron_barrier_ev": 1.774, "hole_barrier_ev": 0.368}, "dielectric_dependent_pbe0_at_rest": {"electron_barrier_ev": 1.972, "hole_barrier_ev": 0.514}}, "partly_crystallised_but_counted_with_the_rest": {"stacks": "2 of 16", "cells_of_the_glass": "0 of 6"}, "estimate_for_four_sheets": {"how": "No such stack was calculated. Four free sheets' edges are placed by the potentials at their outermost sheet's atoms, in the monolayer's line-up. They are from a 6×6 k-mesh, which can widen the gap by about 0.1 eV.", "electron_barrier_ev": 1.862, "hole_barrier_ev": 0.977, "channel_gap_ev": 1.541}, "definitions": "The barrier for holes is the channel's valence edge less the insulator's, and that for electrons is the insulator's conduction edge less the channel's. By our own rule, the glass's valence edge passes over one filled level for every 20 anions, which in oxides usually puts it 0.2 to 0.7 eV under the highest, and with nitrogen can put it further. Its conduction edge passes over up to as many empty levels that are spread over fewer than ten atoms.", "run_times": ["r²SCAN and HSE06 on the channel in our DFT code, 2 runs (3 to 12 atoms): 8 to 30 s each on 16 vCPUs (AMD EPYC, Intel Xeon).", "melt, quench and vibrations of the glass with PET-MAD, 6 runs (105 atoms): 884 to 3,028 s each on 4 vCPUs (AMD EPYC, Intel Xeon).", "r²SCAN relaxation of the glass in our DFT code, 6 runs (105 atoms): 165 to 512 s each on 16 vCPUs (AMD EPYC, Intel Xeon).", "levels of the glass in our DFT code, once with HSE06 and twice with dielectric-dependent PBE0, 6 runs (105 atoms): 536 to 952 s each on 16 vCPUs (AMD EPYC, Intel Xeon).", "melt and quench of the film with PET-MAD, 16 runs (122 atoms): 1,009 to 1,799 s each on 4 vCPUs (AMD EPYC, Intel Xeon).", "relaxation of the sheet on the film with PET-MAD and D3, 16 runs (158 atoms): 444 to 797 s each on 4 vCPUs (AMD EPYC).", "r²SCAN+rVV10 relaxation of the stack in our DFT code, 16 runs (158 atoms): 113 to 190 s each on 16 vCPUs (AMD EPYC, Intel Xeon)."]}